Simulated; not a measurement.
{"formula": "GaAlAs2", "space_group": "P-4m2", "property": "a dopant's or impurity's charge states, levels and formation energy", "of": {"defect": "Er on Ga's site"}, "series": ["Guests on Ga's site in GaAlAs2 (P-4m2)", "Er on Ga's site in different crystals"], "results": {"r²SCAN": {"method": {"name": "r²SCAN supercell at one k-point, searched from several starting structures in PBEsol, corrected for its size, and set against HSE06's band edges, with the energies of the states that are stable or nearly so from a larger supercell of 96 atoms at four k-points, with the 4f electrons of Er held in the core, as many as Er³⁺ has", "program": "VASP 6.6.1 for the supercells and the alignment of the band edges, and our DFT code for the host's permittivities, gap in HSE06 and competing phases, with our own scripts for the search, the relaxations and the size correction", "known_error": "As it's run here, against 16 measured levels of s and p elements on a site (12 in Si or Ge), this method was 0.09 eV off on average, or 7% of the gap (34% at worst), where guessing mid-gap is 31% off. That passed our mark. It gave no value for 2 more. The tests of the method as it's run here weren't blind: the calculation, and our rules for which values count, were refined after results on those cases had been seen, though nothing was fitted to them. Any level at which the 4f shell of Er gains or loses an electron is missing, and so is any charge that needs one. Formation energies were checked only for 8 interstitial 3d metals in Si, and were 0.43 eV (16%) from measured ones on average, and mostly too low.", "formation_energies": "They are VASP's, all raised by 0.05 eV, which is our DFT code's difference from it on single points at a charge of 0, each with its own elements. That is because VASP's PAW files here are lighter."}, "values": {"host_band_gap_in_HSE06_eV": 1.85, "stable_charges": [0], "transition_levels": [], "formation_energy_with_fermi_level_at_valence_band_top_eV": {"0": 2.01, "-1": 4.45}, "formation_energy_with_fermi_level_in_mid_gap_eV": 2.01, "growth_for_these_energies": {"favours_the_defect": "most", "chemical_potentials_from_elements_at_0_K_eV": {"Er": -2.62, "Ga": 0.0}, "in_equilibrium_with": ["solid GaAs from the Materials Project", "solid ErAs from the Materials Project"]}}, "bader_charges": {"method": "Bader's partition of r²SCAN's density in our DFT code, on VASP's structures and spins, in units of e. They are usually much smaller than formal charges.", "by_the_cell's_charge": {"0": {"guest": 1.71, "atom_that_it_replaces": 0.78, "nearest_neighbours": [{"element": "As", "count": 4, "mean_charge": -1.69, "in_the_perfect_crystal": -1.45}]}}}, "second_code": {"method": "Our DFT code repeated the stable states in r²SCAN as single points on VASP's structures and spins, with its own PAW files and its own energies of the elements. It then searched each for a lower electronic state, with the spin free and the atoms held. The structures, the band edges, any change in a larger supercell and any hydrogen-like estimate are taken from the first calculation, so those aren't checked.", "formation_energy_from_the_elements_in_mid_gap": {"VASP_eV": -0.66, "dft_eV": -0.61, "difference_as_percent": 7.5}, "search_by_charge": {"0": "It found no state more than 0.05 eV lower."}}}, "HSE06": {"method": {"name": "HSE06 supercell at one k-point, with the atoms relaxed from where r²SCAN left them after a search in PBEsol, and corrected for its size, with r²SCAN's changes of energy in a larger supercell of 96 atoms at four k-points, with the 4f electrons of Er held in the core, as many as Er³⁺ has", "program": "Our DFT code, after the semilocal runs in VASP 6.6.1, with our own scripts for the search, the relaxations and the size correction", "known_error": "As it's run here, against 18 measured levels of s and p elements on a site (13 in Si or Ge), this method was 0.08 eV off on average, or 9% of the gap (36% at worst), and mostly too high, where guessing mid-gap is 32% off. That passed our mark. The tests of the method as it's run here weren't blind: the calculation, and our rules for which values count, were refined after results on those cases had been seen, though nothing was fitted to them. Any level at which the 4f shell of Er gains or loses an electron is missing, and so is any charge that needs one."}, "values": {"host_band_gap_eV": 1.85, "stable_charges": [0], "transition_levels": []}, "second_code": {"method": "For a random sample, VASP repeated this study in HSE06 with its own PAW files, from the same structures of r²SCAN's, which it relaxed. It shares the host's gap, the step from the supercell's k-point to the valence-band top, the permittivity and r²SCAN's changes in a larger supercell. It tried only the spins that r²SCAN had, and made no search for a lower state."}}, "DD-RSH-CAM": {"method": {"name": "DD-RSH-CAM supercell at one k-point, with the atoms relaxed from where r²SCAN left them after a search in PBEsol, and corrected for its size, with r²SCAN's changes of energy in a larger supercell of 96 atoms at four k-points, with the 4f electrons of Er held in the core, as many as Er³⁺ has", "program": "Our DFT code, after the semilocal runs in VASP 6.6.1, with our own scripts for the search, the relaxations and the size correction", "known_error": "As it's run here, against 16 measured levels of s and p elements on a site (13 in Si or Ge), this method was 0.10 eV off on average, or 10% of the gap (42% at worst), and mostly too high, where guessing mid-gap is 31% off. That passed our mark. It gave no value for 2 more. The tests of the method as it's run here weren't blind: the calculation, and our rules for which values count, were refined after results on those cases had been seen, though nothing was fitted to them. Any level at which the 4f shell of Er gains or loses an electron is missing, and so is any charge that needs one."}, "values": {"host_band_gap_eV": 2.01, "stable_charges": [0], "transition_levels": []}, "second_code": {"method": "For a random sample, VASP repeated this study in DD-RSH-CAM with its own PAW files, from the same structures of r²SCAN's, which it relaxed. It shares the host's gap, the step from the supercell's k-point to the valence-band top, the permittivity and r²SCAN's changes in a larger supercell. It tried only the spins that r²SCAN had, and made no search for a lower state."}}}, "agreement": "The functionals r²SCAN, HSE06 and DD-RSH-CAM agree that this defect stays neutral, with no donor or acceptor level. These results aren't independent: the hybrids start from r²SCAN's structures and spins, or from each other's, and try no other charge, and r²SCAN takes HSE06's band edges.", "formation_energy_from_the_elements_in_mid_gap": {"about": "The guest comes from its element at 0 K, and any atom that it replaces returns to its own, so no compound limits their chemical potentials. The Fermi level is in the middle of HSE06's gap, and each method has its own lowest charge there. The elements have r²SCAN's structures and magnetic orders in each method, but for weak moments and moves worth under 0.05 eV, and any change that r²SCAN found in a larger supercell is added in each. Unless it's noted otherwise, the r²SCAN and rev-vdW-DF2 values are VASP's, shifted by our DFT code's difference from it on single points in r²SCAN. The HSE06 value comes from the same code and supercells as its levels, with no dispersion forces. The rev-vdW-DF2 value comes from single points in VASP on r²SCAN's structures and spins, at each charge within 0.5 eV of the lowest in r²SCAN. HSE06's and rev-vdW-DF2's formation energies haven't been checked against measurements. The 4f electrons of Er are held in the core, in the metal too, which may move all these values alike by some tenths of an eV.", "r²SCAN": {"program": "VASP, shifted towards our DFT code", "charge": 0, "energy_eV": -0.61}, "HSE06": {"program": "our DFT code", "charge": 0, "energy_eV": -0.47, "by_charge_with_fermi_level_at_valence_band_top_eV": {"0": -0.47}}, "rev-vdW-DF2": {"program": "VASP, shifted towards our DFT code", "charge": 0, "energy_eV": -0.23}, "agreement": {"on_the_sign": "they agree", "spread_eV": 0.38, "spread_as_percent_of_the_mean_size": 87}}, "explaining_quantities": {"about": "These are for the first supercell, and the charges that came out stable, except those whose energy is only an estimate. Each functional relaxes from the last one's structure, and stops once it's predicted to gain under 8 meV more (16 in r²SCAN, after its first step), so distances may be a few hundredths of an Å off its own minimum, or still the last one's. One k-point can split bonds that should be equal, by as much as 6% for a soft centre in a narrow gap, and so a splitting of that size doesn't show a real distortion. A guest's move off its site may be false too. Orbitals are Kohn–Sham ones at the supercell's one k-point, which misses the band edges, and count from that functional's own valence-band top with no correction for the cell's charge, so they aren't transition levels. The nearest atoms needn't all be bonded.", "host_band_edges_on_r²SCAN's_structure_with_the_mean_potentials_aligned": {"r²SCAN": {"valence_band_top_eV": 0.0, "conduction_band_bottom_eV": 1.45}, "HSE06": {"valence_band_top_eV": -0.2, "conduction_band_bottom_eV": 1.65}}, "host_static_permittivity_in_r²SCAN_principal_values": [11.8, 11.8, 11.8], "r²SCAN": {"moments_and_shares": "within VASP's atomic spheres", "nearest_atoms_of_the_replaced_atom_Å": {"As": [2.46, 2.46, 2.46, 2.46]}, "by_charge": {"0": {"no_atom_moved_in_this_functional": true, "nearest_atoms_Å": {"As": [2.68, 2.68, 2.69, 2.69]}, "guest_off_its_site_Å": 0.05, "largest_move_of_a_host_atom_Å": 0.27, "the_cell's_moment_μB": 0, "highest_filled_orbital": {"eV": -0.19, "percent_on_the_guest": 6}, "lowest_empty_orbital": {"eV": 1.99, "percent_on_the_guest": 25}}}}, "HSE06": {"moments_and_shares": "Hirshfeld's and Voronoi's, in our DFT code", "nearest_atoms_of_the_replaced_atom_Å": {"As": [2.46, 2.46, 2.46, 2.46]}, "by_charge": {"0": {"nearest_atoms_Å": {"As": [2.71, 2.71, 2.72, 2.73]}, "guest_off_its_site_Å": 0.04, "largest_move_of_a_host_atom_Å": 0.29, "the_cell's_moment_μB": 0, "highest_filled_orbital": {"eV": -0.22, "percent_on_the_guest": 3}, "lowest_empty_orbital": {"eV": 2.34, "percent_on_the_guest": 10}}}}, "DD-RSH-CAM": {"moments_and_shares": "Hirshfeld's and Voronoi's, in our DFT code", "nearest_atoms_of_the_replaced_atom_Å": {"As": [2.46, 2.46, 2.47, 2.47]}, "by_charge": {"0": {"nearest_atoms_Å": {"As": [2.72, 2.72, 2.73, 2.73]}, "guest_off_its_site_Å": 0.04, "largest_move_of_a_host_atom_Å": 0.29, "the_cell's_moment_μB": 0, "highest_filled_orbital": {"eV": -0.22, "percent_on_the_guest": 3}, "lowest_empty_orbital": {"eV": 2.41, "percent_on_the_guest": 10}}}}}, "structure": {"host": {"relaxed_in": "r²SCAN", "relaxed_by": "our DFT code", "cell": {"a": 4.014, "c": 5.669}, "sites": [["Ga", "1a", 0, 0, 0], ["Al", "1c", 0.5, 0.5, 0.5], ["As", "2g", 0, 0.5, 0.2507]], "starting_structure": "an ordered model of a disordered alloy, made by putting other elements into a structure from the Materials Project or the Crystallography Open Database and relaxing it with the learned potential PET-OMat"}, "defect_in_r²SCAN": {"supercell_vectors_Å": [[-4.014, -8.028, -5.669], [4.014, -8.028, 5.669], [-8.028, 4.014, 5.669]], "the_16_nearest_atoms_from_the_guest_by_charge_Å": {"0": [["As", 0.01, 2.2, 1.54], ["As", 0.0, -2.2, 1.53], ["As", -2.16, -0.03, -1.6], ["As", 2.17, -0.02, -1.59], ["Ga", -0.01, 4.02, -0.06], ["Al", -2.04, 2.03, 2.84], ["Ga", 4.05, 0.0, -0.01], ["Ga", 0.02, -4.05, -0.05], ["Al", 2.04, -2.06, 2.84], ["Ga", -4.06, -0.04, -0.07], ["Al", 2.04, 2.05, 2.85], ["Al", -2.04, -2.06, 2.85], ["Al", -2.04, 2.0, -2.93], ["Al", 2.04, 2.01, -2.93], ["Al", 2.04, -2.05, -2.92], ["Al", -2.05, -2.05, -2.93]]}}}, "notes": {"on all the methods": ["Charges from +2 to −2 were calculated, in a supercell of 48 atoms whose images lie 10.6 Å apart. There, at one mean-value k-point, away from Γ, VASP relaxed 19 defect structures with PBEsol, and then, with r²SCAN, the best at each charge that the defect held. A relaxation stops, often at its first step in the second functional, once it is predicted to gain under 4 meV more in the first or 8 meV in the second (16 after its first step), and that gain is counted. One that runs out of steps may have up to 50 meV left. The size correction (after Kumagai and Oba) uses a static permittivity of 11.8. Of the structures in PBEsol, 4 began from random distortions, at a charge of 0. Where PBEsol left other forms near the best there, the lowest few were relaxed in r²SCAN too. That stage found no clearly lower state that is counted.", "The 4f electrons of Er are held in the core, so any band edge, level or trapping that they would bring is left out.", "An electron that might trap itself beside it wasn't sought.", "Only the nearest neighbours are listed, so longer bonds may be left out.", "Every value leaves out spin–orbit coupling, which in r²SCAN narrows the host's gap by 0.10 eV (7%).", "The host was relaxed with its symmetry kept. On a coarser k-mesh that both codes took, VASP's gap with the supercell's PAW files differs from our DFT code's in HSE06 by −0.003 eV (−0.2%), and in DD-RSH-CAM by −0.003 eV (−0.2%).", "DD-RSH-CAM's share of exact exchange comes from the electronic permittivity in r²SCAN, and wasn't made self-consistent. Fitted to the screening in the random-phase approximation on r²SCAN's bands, its inverse range is 1.20 Å⁻¹.", "The search can still miss a lower structure. In 91 settled defects of a random sample, twelve further random starting structures at each charge that they held lowered the least energy at some Fermi level by over 0.1 eV in 11, in r²SCAN's first supercell. The median of those falls was 0.4 eV (17% of the gap), and the largest 1.9 eV. Counting unstable charges too, 27 of 424 states fell by over 0.1 eV. This record's values include no such further random structures.", "To scale any error here, 0.1 eV is 5.4% of this crystal's gap in HSE06. The tests and other runs of ours that the methods' notes cite mostly used earlier builds of the programs."], "on r²SCAN": ["Aligned by the mean electrostatic potential, HSE06's valence-band top lies 0.20 eV below r²SCAN's, and its conduction-band bottom 0.19 eV above r²SCAN's, whose gap is 1.45 eV with the supercell's settings. Unless it is said below, a deep level stays put while those edges move, so its depth changes by that edge's shift.", "With r²SCAN, VASP also relaxed the states that are stable or nearly so in a larger supercell, of 96 atoms whose images lie 13.9 Å apart, and corrected them likewise. That changed their energies by +0.06 eV at 0. In that cell they and the perfect crystal were last relaxed with four k-points in place of one, which by itself changed their energies by up to 0.02 eV. The results include those changes, while the structures are the first cell's. Any other charge takes the change of the nearest one that was repeated. Counting from the valence-band top, the first cell alone gave no level in the gap.", "The defect is neutral at every Fermi level, with no level in the gap.", "At a charge of 0, it has 4 As at 2.69 Å, where Ga had 4 As at 2.46 Å.", "These energies put the crystal 4 meV per atom above its competing phases of other formulas, which is within the functional's error, so it is taken as level with them, which narrows the chemical potentials' range or fixes them.", "With the Fermi level at the valence-band top, the formation energy is 7.14 eV at a charge of −2. By these runs that charge is never stable, and in a larger cell the defect may not keep it.", "At a charge of −1, where it isn't stable, the last carriers may be the band's own, which only so small a cell holds near the defect.", "The chemical potentials rest on energies at 0 K in r²SCAN, by our DFT code, of the elements, the host and any competing phases, each relaxed within its symmetry and searched for lower magnetic states in small cells. Those phases were picked from lists of known and predicted crystals by earlier calculations and learned potentials' estimates, so one may have been missed. Unmeasured cells that seem to be only the host with a little of the guest weren't counted.", "The formation energy depends only on the difference between the two chemical potentials, and other pairs may give the same.", "In our DFT code's runs too the 4f electrons of Er were held in the core, which can put a potential that is counted from the metal some tenths of an eV off."], "on HSE06": ["Our DFT code then relaxed the perfect cell and three of the defect's structures in HSE06, on the same lattice. The perfect cell's atoms hardly moved. The valence-band top and the gap of 1.85 eV are HSE06's by our DFT code for the crystal's own cell, whose atoms were relaxed likewise, but on a k-mesh and with its symmetry kept. That hardly changed the gap.", "At each structure's end our DFT code searched for a lower electronic state, with the net spin free. The atoms were held in that search, so it can miss a state that is lower only once they have moved. For the states that count it found none more than 0.03 eV lower.", "With r²SCAN, VASP also relaxed the states that are stable or nearly so in a larger supercell, of 96 atoms whose images lie 13.9 Å apart, and corrected them likewise. That changed their energies by +0.06 eV at 0. In that cell they and the perfect crystal were last relaxed with four k-points in place of one, which by itself changed their energies by up to 0.02 eV. HSE06 wasn't run in that cell, and its energies at those charges are given the same changes. Any other charge takes the change of the nearest one that was repeated.", "The defect is neutral at every Fermi level, with no level found in the gap. No positive state was found to be stable in the gap. No negative state was found to be stable in the gap (though the crossing (0/−1) lies only 0.45 eV inside the conduction band).", "Counting from the valence-band top, the study from r²SCAN's energies, in the same gap, has no level in the gap.", "At a charge of 0, it has 4 As at 2.72 Å, where Ga had 4 As at 2.46 Å.", "The defect's own relaxation in HSE06 gained 0.01 eV at 0, 0.01 eV at −1 and 0.01 eV at −2."], "on DD-RSH-CAM": ["Our DFT code then relaxed the perfect cell and three of the defect's structures in DD-RSH-CAM, on the same lattice. The perfect cell's atoms moved by up to 0.01 Å, which gained 0.01 eV, and the defect's structures were given the same moves beforehand. The valence-band top and the gap of 2.01 eV are DD-RSH-CAM's by our DFT code for the crystal's own cell, whose atoms were relaxed likewise, but on a k-mesh and with its symmetry kept. That narrowed the gap by 0.01 eV. DD-RSH-CAM's share of exact exchange falls from 100% at short range to 10% at long range, which is the inverse of the crystal's electronic permittivity, and is half way between at 0.4 Å.", "At each structure's end our DFT code searched for a lower electronic state, with the net spin free. The atoms were held in that search, so it can miss a state that is lower only once they have moved. For the states that count it found none more than 0.03 eV lower.", "With r²SCAN, VASP also relaxed the states that are stable or nearly so in a larger supercell, of 96 atoms whose images lie 13.9 Å apart, and corrected them likewise. That changed their energies by +0.06 eV at 0. In that cell they and the perfect crystal were last relaxed with four k-points in place of one, which by itself changed their energies by up to 0.02 eV. DD-RSH-CAM wasn't run in that cell, and its energies at those charges are given the same changes. Any other charge takes the change of the nearest one that was repeated.", "The defect is neutral at every Fermi level, with no level found in the gap. No positive state was found to be stable in the gap. No negative state was found to be stable in the gap (though the crossing (0/−1) lies only 0.28 eV inside the conduction band).", "Counting from the valence-band top, the study from r²SCAN's energies, in HSE06's gap of 1.8 eV, has no level in the gap.", "At a charge of 0, it has 4 As at 2.72 Å, where Ga had 4 As at 2.46 Å.", "The defect's own relaxation in DD-RSH-CAM gained 0.01 eV at 0, 0.01 eV at −1 and 0.01 eV at −2."]}, "run_times": ["HSE06 single point, with a search for lower states, in our DFT code (48 atoms): 297 s on 8 vCPUs (AMD EPYC).", "HSE06 relaxation, with a search for lower states, in our DFT code, 4 runs (48 atoms): 174 to 788 s each on 8 vCPUs (AMD EPYC, Intel Xeon).", "HSE06 band edges of the host in our DFT code, 2 runs (4 atoms): 9 to 18 s each on 16 vCPUs (Intel Xeon).", "HSE06 relaxation of the host's own cell in our DFT code (4 atoms): 9 s on 8 vCPUs (AMD EPYC).", "DD-RSH-CAM single point, with a search for lower states, in our DFT code (48 atoms): 403 s on 8 vCPUs (AMD EPYC).", "DD-RSH-CAM relaxation, with a search for lower states, in our DFT code, 4 runs (48 atoms): 286 to 540 s each on 8 vCPUs (AMD EPYC).", "DD-RSH-CAM band edges of the host in our DFT code, 2 runs (4 atoms): 12 to 18 s each on 16 vCPUs (Intel Xeon).", "DD-RSH-CAM relaxation of the host's own cell in our DFT code (4 atoms): 11 s on 8 vCPUs (AMD EPYC).", "HSE06 single point of a reference in our DFT code, 2 runs (2 to 4 atoms): 21 to 39 s each on 8 vCPUs (AMD EPYC).", "r²SCAN single point, with a search for lower states, in our DFT code, 2 runs (48 atoms): 42 to 49 s each on 8 vCPUs (AMD EPYC, Intel Xeon).", "r²SCAN single point of a reference in our DFT code, 2 runs (2 to 4 atoms): 4 to 5 s each on 8 vCPUs (AMD EPYC)."]}